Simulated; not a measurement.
{"formula": "Ag2HfBr6", "space_group": "R-3", "property": "effective masses", "method": {"name": "r²SCAN+rVV10 without spin–orbit coupling or phonons, as the bare bands' conductivity masses, averaged over each edge's carriers at 300 K", "program": "The DFT code and BoltzTraP2 26.3.1", "known_error": "Our tests don't cover masses that fail their checks, or that are from a gap under 0.1 eV."}, "notes": ["The remaining notes are on the crystal's structure and ground state.", "r²SCAN+rVV10 puts Cu's and Ag's filled d levels too high, so such a compound's gap is typically 1 to 2 eV too narrow, and can close.", "With spin–orbit coupling a gap in r²SCAN+rVV10 is usually too narrow, so it needn't be nearer the real one than the gap without."], "caution": "Some of these results are doubtful; see the notes after them.", "values": {"electron_mass_mₑ": null, "hole_mass_mₑ": null}, "structure": {"cell": {"a": 6.863, "c": 18.431}, "sites": [["Ag", "6c", 0, 0, 0.1982], ["Hf", "3a", 0, 0, 0], ["Br", "18f", 0.0044, 0.375, 0.748]], "relaxed_in": "r²SCAN+rVV10", "starting_structure": "a calculated one from the Alexandria database"}, "ground_state": {"method": "r²SCAN+rVV10", "program": "dft", "energy_above_hull_meV_per_atom": 5, "magnetic_order": "none"}, "notes_on_the_results": {"notes": ["Carrier masses, by BoltzTraP2 on the DFT code's bands in r²SCAN+rVV10 without spin–orbit coupling, whose gap is 2.76 eV. They are averaged over the carriers in all of a band edge's valleys at 300 K, with one relaxation time. Below, k is in the reciprocal axes of the conventional cell. The figures in these notes are only a guide, and aren't given as values.", "Electrons, whose edge lies at the zone-boundary point k = (0.5, 0, 0.5): 1.18 mₑ in the ab plane and 2.81 along c, with a harmonic mean of 1.47. Their density-of-states mass, with all bands and valleys, is 3.58 mₑ. At the edge's own wavevector, the next band lies 0.32 eV higher. Among the states within 0.1 eV of the edge, that vertical distance falls to about 0.20 eV.", "Holes, whose edge lies at a point near k = (0.14, −0.08, 0.65): 1.85 mₑ in the ab plane and 3.76 along c, with a harmonic mean of 2.23. Their band comes within 0.02 eV of that edge at a point near k = (0.28, −0.19, 0.05). Their density-of-states mass, with all bands and valleys, is 9.17 mₑ. At the edge's own wavevector, the next band lies 0.13 eV lower. Among the states within 0.1 eV of the edge, that vertical distance falls to zero.", "The interpolation failed our checks on a uniform k-mesh of 216 points, so these masses are from one of 729, with any finer points near the band edges.", "These masses aren't settled, since they fail our usual checks: an interpolated band edge lies 16 meV from the calculated one."]}, "run_times": {"this_property": ["r²SCAN+rVV10 single point with band energies, 3 runs (9 atoms, 50 k-points): from 7 s (bands at 1 k-point) to 11 s (bands at 40 k-points) on 4 vCPUs, summing to 26 s.", "r²SCAN+rVV10 single point with band energies, 16 runs (9 atoms, 50 k-points): from 7 s (bands at 125 k-points) to 50 s (bands at 1,030 k-points) on 16 vCPUs, summing to 6.0 min.", "BoltzTraP2, band interpolation and Boltzmann transport (9 atoms, 7 bands, 679 irreducible k-points): 28 s on 4 vCPUs (AMD EPYC).", "BoltzTraP2, band interpolation and Boltzmann transport (9 atoms, 7 bands, 2,055 irreducible k-points): 3.0 min on 32 vCPUs (AMD EPYC).", "Together these used 3.3 vCPU-hours."]}}